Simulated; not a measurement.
{"formula": "InAl2N3", "space_group": "Cmc2_1", "property": "surface energy and band edges", "of": {"face": "(1 0 0)", "terminations": ["InN, with Al at 1.68 Å beneath it as cut", "Al, with N at 0.13 Å beneath it as cut"]}, "method": {"name": "r²SCAN on a slab, with HSE06 for the band edges that are marked so", "program": "dft", "known_error": "In our tests on ten faces, ionisation energies were on average 0.4 eV off in HSE06 and 0.8 in r²SCAN, and up to 1.1 and 1.7 too low (MgO), and seven faces' affinities 0.3 and 0.4 eV off on average, and up to 0.9 and 1.2; the surface energy is untested."}, "notes": ["The band edges are the crystal's own, and leave out the face's states in the gap, which either side may hold.", "The cut breaks 6.9 Al–N (1.89 Å) and 6.9 In–N (2.16 Å) bonds per nm², for the two new faces together.", "The slab's two sides differ, so its energy and stress are their means, and any pair of numbers is in the order of the terminations.", "The slab is bare and stoichiometric. A learned potential (PET-OMat) chose its cut and starting positions, from which r²SCAN relaxed it, with its middle held. A reconstruction may have been missed.", "The remaining notes are on the crystal's structure and ground state.", "The gap in r²SCAN is typically 20 to 30% too narrow, by our tests."], "structure": {"cell": {"a": 9.76, "b": 5.612, "c": 5.199}, "sites": [["In", "4a", 0, 0.178, 0], ["Al", "8b", 0.1717, 0.3368, 0.4945], ["N", "4a", 0, 0.2014, 0.5799], ["N", "8b", 0.185, 0.3514, 0.13]], "relaxed_in": "r²SCAN", "starting_structure": "a calculated one from the Materials Project", "slab": {"atoms": 60, "thickness_A": 24.4, "surface_cell": {"a": 5.2, "b": 5.61, "gamma": 90.0}}}, "values": {"mean_surface_energy_J_per_m2": 2.03, "ionisation_energy_eV": [5.72, 5.97], "electron_affinity_eV": [2.97, 3.23], "ionisation_energy_hse06_eV": [6.1, 6.46], "electron_affinity_hse06_eV": [2.59, 2.95], "filled_surface_states_above_valence_top_eV": 0.24, "empty_surface_states_below_conduction_bottom_eV": 0.68, "mean_tensile_surface_stress_averaged_over_directions_N_per_m": 0.3, "outer_atoms_move_out_from_slab_middle_A": [{"In": -0.08, "N": 0.02}, {"Al": -0.24}]}, "ground_state": {"method": "r²SCAN", "program": "dft", "energy_above_hull_meV_per_atom": 8, "magnetic_order": "none"}, "run_times": {"this_property": ["The learned potential PET-OMat, first guess at the structure, which DFT may not use (12 atoms): 10 s on 4 vCPUs (Intel Xeon).", "The learned potential PET-OMat, screening and relaxations of candidate slabs, 4 runs (at most 128 atoms): from 52 s (1 face) to 7.7 min (12 faces) on 16 vCPUs (AMD EPYC), summing to 11 min.", "r²SCAN relaxation in a fixed cell, 3 runs (cell with vacuum): from 40 s (36 atoms, 12 k-points, 4 steps) to 83 s (48 atoms, 8 k-points, 5 steps) on 4 vCPUs (Intel Xeon), summing to 3.3 min.", "r²SCAN relaxation in a fixed cell, 3 runs (cell with vacuum): from 21 s (60 atoms, 12 k-points, 4 steps) to 28 s (72 atoms, 8 k-points, 5 steps) on 16 vCPUs (AMD EPYC), summing to 74 s.", "r²SCAN single point, 11 runs: from 7 s (12 atoms, 80 k-points) to 68 s (48 atoms, 12 k-points, cell with vacuum) on 4 vCPUs, summing to 5.8 min.", "r²SCAN single point, 6 runs: from 13 s (12 atoms, 1,300 k-points) to 41 s (36 atoms, 100 k-points, cell with vacuum) on 16 vCPUs (AMD EPYC), summing to 2.5 min.", "r²SCAN single point with band energies, 3 runs (cell with vacuum): from 49 s to 51 s (both of those: 60 atoms, 16 k-points, bands at 28 k-points) on 16 vCPUs (AMD EPYC), summing to 2.5 min.", "r²SCAN single point with band energies, 2 runs (12 atoms, bands at 1 k-point): 6 s (60 k-points) and 7 s (64 k-points) on 4 vCPUs (AMD EPYC).", "HSE06 single point with band energies (12 atoms, 64 k-points, bands at 1 k-point): 13 s on 16 vCPUs (Intel Xeon).", "HSE06 single point, 3 runs (cell with vacuum): from 1.9 min (36 atoms, 9 k-points) to 6.7 min (48 atoms, 6 k-points) on 16 vCPUs (AMD EPYC), summing to 11 min.", "Together these used 8.3 vCPU-hours.", "These runs were for 4 cuts of its faces together."]}}